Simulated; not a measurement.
{"formula": "Cu3B6O12·H2O", "space_group": "Fdd2", "property": "magnetic ground state among collinear orders", "method": {"name": "r²SCAN", "program": "dft", "known_error": "On insulators without a U in our tests, it told rightly whether a magnet has a net moment or is an antiferromagnet in 124 of 135, missed measured ordered moments by 0.4 μB on average, and gave an order to 9 of 22 that really have none. Its competing phases and elements may have used any of our builds. Put on one zero, their energies agreed within 0.13 meV per atom in nine of ten, but about one magnetic run in fifty ended in another state."}, "notes": ["The moments are spins alone, and a site's is that within a sphere whose radius is about 0.4 of its atom's shortest bond.", "A label such as Cu1 counts that element's sites, in the structure's order."], "caution": "Some of these results are doubtful; see the notes after them.", "values": {"magnetic_order": "ferrimagnetic", "kind_of_order_is_decided_in_this_method": false, "net_moment_μB_per_formula_unit": 2.0, "magnetisation_T": 0.12, "site_moments_μB": {"Cu1": [0.71, -0.71], "Cu2": 0.7, "O2": 0.06, "O3": [0.06, -0.06], "O4": 0.07, "O5": 0.05, "O6": [0.05, -0.05], "O7": 0.07}, "list_of_orders": [{"order": "the ground state's order (spins opposed in half of the Cu1–Cu2 pairs at 3.54 Å, half at 3.87 Å and none of the Cu2–Cu2 pairs at 4.54 Å)", "energy_meV_per_magnetic_atom": -3.0}, {"order": "spins opposed in none of the Cu1–Cu2 pairs at 3.54 Å, all at 3.87 Å and all of the Cu2–Cu2 pairs at 4.54 Å", "energy_meV_per_magnetic_atom": -3.0}, {"order": "spins opposed in 1/4 of the Cu1–Cu2 pairs at 3.54 Å, 3/4 at 3.87 Å and half of the Cu2–Cu2 pairs at 4.54 Å", "energy_meV_per_magnetic_atom": -2.8}, {"order": "spins opposed in all of the Cu1–Cu2 pairs at 3.54 Å, none at 3.87 Å and all of the Cu2–Cu2 pairs at 4.54 Å", "energy_meV_per_magnetic_atom": -2.8}, {"order": "parallel spins", "energy_meV_per_magnetic_atom": 0}]}, "structure": {"cell": {"a": 16.148, "b": 16.555, "c": 5.647}, "sites": [["Cu", "8a", 0, 0, 0], ["Cu", "16b", 0.0899, 0.1713, 0.6114], ["H", "16b", 0.0239, 0.0418, 0.4756], ["B", "16b", 0.0174, 0.3322, 0.6808], ["B", "16b", 0.0834, 0.2706, 0.0403], ["B", "16b", 0.1221, 0.3776, 0.3603], ["O", "8a", 0, 0, 0.3798], ["O", "16b", 0.0027, 0.2487, 0.6069], ["O", "16b", 0.0416, 0.3856, 0.4806], ["O", "16b", 0.0605, 0.1376, 0.2841], ["O", "16b", 0.0825, 0.3333, 0.8592], ["O", "16b", 0.1156, 0.0486, 0.9905], ["O", "16b", 0.1213, 0.1961, 0.9414]], "relaxed_in": "r²SCAN", "starting_structure": "a calculated one from the Materials Project"}, "ground_state": {"method": "r²SCAN", "program": "dft", "energy_above_hull_meV_per_atom": 23}, "notes_on_the_results": {"notes": ["By their coarse meshes of k-points, the list's energies can be several meV off.", "The magnetic order is undecided, since the lowest states are too close to rank with confidence. One of them has opposed spins and no net moment, and the values are for another. Spins are opposed in half of the Cu1–Cu2 pairs at 3.54 Å and in half at 3.87 Å.", "This is the lowest state found from 18 collinear starts. The list's distances and energies, per Cu, are from rougher runs with fewer k-points, on the structure relaxed from parallel spins. With the full k-points, and relaxed only where that promised a gain, this state lies 3.0 meV per Cu below parallel spins. Relaxing this order promised next to no gain, so its structure is the one to which the parallel start relaxed. The list leaves out further states, from −2.7 up.", "Without a U, the gap in r²SCAN of a compound with moments on an open d shell can be several times too narrow."]}}